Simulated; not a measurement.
{"formula": "Hf2TiNi2", "space_group": "Immm", "property": "orbital make-up of the electronic states", "method": {"name": "r²SCAN, with Löwdin's projections of the states", "program": "our DFT code", "known_error": "In our tests on 61 crystals, our DFT code and VASP agreed within 0.05 eV on a centre and 1 point on a share nine times in ten, but another choice of orbitals often changes a share by 10 to 60% of itself, and typically moves a centre by 0.1 eV, or by 0.3 for an early metal's d and 0.7 for a metal's p."}, "notes": ["Our DFT code projects the states on free atoms' orbitals, made orthogonal by Löwdin's method, and our own script averages over energy, so counts and shares are approximate.", "A shell's centre is the mean energy of the middle 80% of its filled states, over all its element's atoms, and its marks are the means around their 10% and 90% points. Its count includes its share of the bonds, so a formally empty shell has one too.", "Energies are from the Fermi level, and states are counted down to −12 eV, or −17 for Hf 5d and Ti 3d. A shell may have gaps between its marks, so its centre is a mean and needn't be a level. Weight in a distant band can pull a mark far out, and the centre too.", "Densities of states are of both spins, and are converged to about 5%, except beside narrow peaks and in dips. Those at the Fermi level are averaged over about 0.1 eV, so beside a steep edge they take in its tail.", "The rest of the states lies in shells that aren't named, such as most elements' outer s, or in no orbital, as between the atoms. Most metals' empty p shells aren't projected on, so their neighbours' counts and shares take in part of that weight.", "These states are calculated without spin–orbit coupling, which would split Hf 5d."], "values": {"filled_shells": {"Hf 5d": {"electrons_per_atom": 3.1, "centre_eV": -2.03, "lower_mark_eV": -4.2, "upper_mark_eV": -0.3}, "Ti 3d": {"electrons_per_atom": 3.0, "centre_eV": -1.84, "lower_mark_eV": -3.9, "upper_mark_eV": -0.3}, "Ni 3d": {"electrons_per_atom": 8.8, "centre_eV": -2.66, "lower_mark_eV": -3.7, "upper_mark_eV": -1.5}}, "states_at_the_fermi_level_per_eV_per_atom": 0.97, "mean_states_per_eV_per_atom_in_ranges_from_the_fermi_level": {"−1.5 to 0 eV": 0.89, "−0.3 to 0 eV": 0.95, "0 to 0.3 eV": 1.04, "0 to 1.5 eV": 0.93}, "shares_at_the_fermi_level_percent": {"Hf 5d": 46, "Ti 3d": 20, "Ni 3d": 16, "the rest": 18}, "states_at_the_fermi_level_per_eV_per_atom_of_its_element": {"Hf 5d": 1.12, "Ti 3d": 0.96, "Ni 3d": 0.39}}, "structure": {"cell": {"a": 3.321, "b": 5.766, "c": 8.565}, "sites": [["Hf", "4i", 0, 0, 0.2966], ["Ti", "2b", 0, 0.5, 0.5], ["Ni", "4g", 0, 0.2911, 0]], "relaxed_in": "r²SCAN", "starting_structure": "a calculated one from the Alexandria database"}, "ground_state": {"method": "r²SCAN", "program": "our DFT code", "energy_above_hull_meV_per_atom": 73, "magnetic_order": "none"}, "notes_on_the_results": {"notes": ["Within 1.5 eV of the Fermi level the density of states, per eV and atom and averaged over about 0.1 eV, is highest (1.21) at −0.55 eV. Within 1.5 eV of the Fermi level it is lowest (0.60) at −1.00 eV."]}, "run_times": {"this_property": ["Our DFT code, r²SCAN single point with density of states (5 atoms, 12×12×12 k-mesh, 23×23×23 k-mesh for the density of states): 25 s on 16 vCPUs (AMD EPYC)."]}}